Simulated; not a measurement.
{"formula": "V3PtC", "space_group": "Pm-3m", "property": "electric field gradients and quadrupole couplings", "method": {"name": "r²SCAN", "program": "dft", "known_error": "In our tests on 74 crystals, none a known magnet or with a U, 83 quadrupole couplings lay typically 10% from the measured ones, but small ones can be far off, and in four salts with nearly degenerate d orbitals Fe's Mössbauer splittings were mostly 1.6 to 3 times too large."}, "notes": ["The gradients are for atoms at rest. Vzz is the tensor's principal value of largest size. A coupling is the size of eQVzz/h, for the isotope's tabulated quadrupole moment Q (Stone, IAEA, INDC(NDS)-0833, 2021).", "Spin–orbit coupling is left out, which can move the gradients at and beside Pt. In our tests it moved some heavy elements' by next to nothing, and Bi's in Bi₂Se₃ by over half.", "The remaining notes are on the crystal's structure and ground state.", "r²SCAN can give a metal moments that are too large, or that the real one lacks, and can choose the wrong order."], "caution": "Some of these results are doubtful; see the notes after them.", "values": {"sites": {"V": {"Vzz_1e21_V_per_m2": -10.0, "asymmetry": 0.04, "Vzz_axis": "along ⟨100⟩ (towards a neighbouring C)", "isotope": "51V", "quadrupole_coupling_size_MHz": 12.6, "highest_NQR_line_MHz": 2.7}, "Pt": {"Vzz_1e21_V_per_m2": null}, "C": {"Vzz_1e21_V_per_m2": 0.03}}}, "structure": {"cell": {"a": 3.963}, "sites": [["V", "3c", 0, 0.5, 0.5], ["Pt", "1a", 0, 0, 0], ["C", "1b", 0.5, 0.5, 0.5]], "relaxed_in": "r²SCAN", "starting_structure": "a calculated one from the Alexandria database"}, "ground_state": {"method": "r²SCAN", "program": "dft", "energy_above_hull_meV_per_atom": 70, "magnetic_order": "antiferromagnetic"}, "notes_on_the_results": {"notes": ["In 10²¹ V/m², Vzz comes out as +2.64 (asymmetry 0.00) at Pt. That isn't given as a value, since this run lacks the harder PAW data that we use for that element.", "Among the atoms of V, Vzz lies along 3 different directions.", "By Löwdin's projections, V's d orbitals hold 3.84 electrons, and dxy + dx²−y² − (dxz + dyz)/2 − dz² is −0.10, with z along the axis of Vzz. These counts move charge from anions to cations, so they compare only between sites with like neighbours, and to about 0.03 electron. A positive imbalance makes Vzz more positive, but uneven p orbitals, which aren't counted, often outweigh it.", "At C, a coarser mesh of k-points may change the gradient by up to a quarter, or by 0.04 × 10²¹ V/m² where it is small.", "At C the asymmetry comes out as 0.00. Only Vzz is given as a value, and it shows only that the gradient is near zero, since in a metal so small a one may be mostly the k-mesh's noise.", "The gradients are those of the magnetic state, whose order, uneven filling of the orbitals or slight distortion can give a site a gradient or an asymmetry that the structure's symmetry forbids. Where it makes a site's atoms differ, the largest is given. Vzz runs from −10.0 to −9.2 at V. An NQR line leaves out the hyperfine field of that order, which would split it.", "The remaining notes are on the crystal's structure and ground state.", "In its magnetic order, a distortion shifts atoms by up to 0.02 Å, which is averaged out in the structure that is given."]}, "run_times": {"this_property": ["r²SCAN single point with electric field gradients, 2 runs (10 atoms, spin-polarised): 42 s (1,536 k-points) and 58 s (3,150 k-points) on 16 vCPUs (AMD EPYC).", "r²SCAN single point (10 atoms, 1,024 k-points, spin-polarised): 36 s on 16 vCPUs (AMD EPYC).", "Together these used 36 vCPU-minutes."]}}